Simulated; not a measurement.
{"formula": "NaNiRuF6", "space_group": "C2/m", "property": "magnetic ordering temperature, exchange couplings and magnons", "method": {"name": "r²SCAN+U (U = 2.4 eV on Ni) fit to collinear orders' energies, with a classical Monte Carlo", "program": "The DFT code and UppASD 6.0.2", "known_error": "On oxides and fluorides with a U it was mostly too low, and came within a quarter of the measured ordering temperature for 7 of 9 in our first test but only 1 of 11 in a second, where it gave 0.1 to 2 times the measured one, and it was far too high for a ferromagnetic iodide."}, "notes": ["The couplings are from the energies of collinear orders, with the relaxed crystal held. 25 runs were made, in cells of up to 36 atoms. The k-meshes have 32 to 64 points.", "In a ferrimagnet the Curie–Weiss temperature describes only the susceptibility far above the transition, and says little about the transition itself.", "The Curie–Weiss temperature is much rougher than an ordering temperature, and can have the wrong sign where couplings compete.", "A coupling's neighbours are the number of such pairs that an atom of its first site has, on average.", "With a U the couplings and magnons may still be too strong. Classical spins order too low, which can hide that in the temperature.", "An element's sites are numbered as they come in the structure.", "The remaining notes are on the crystal's structure and ground state.", "r²SCAN+U can choose the wrong magnetic order, or give one to a crystal that really has none."], "caution": "Some of these results are doubtful; see the notes after them.", "structure": {"cell": {"a": 12.64, "b": 7.442, "c": 7.292, "beta": 124.57}, "sites": [["Na", "4i", 0.2801, 0, 0.3901], ["Ni", "2a", 0, 0, 0], ["Ni", "2c", 0, 0, 0.5], ["Ru", "4e", 0.25, 0.25, 0], ["F", "4i", 0.0727, 0, 0.3211], ["F", "4i", 0.3256, 0, 0.1069], ["F", "8j", 0.1267, 0.1981, 0.6798], ["F", "8j", 0.1319, 0.1913, 0.0873]], "relaxed_in": "r²SCAN+U (U = 2.4 eV on Ni)", "starting_structure": "a calculated one from the Alexandria database"}, "values": {"curie_temperature_K": 28, "mean_field_temperature_K": 48, "curie_weiss_temperature_K": -29, "model_keeps_the_order": true, "magnon_bandwidth_meV": 22, "spin_wave_stiffness_meV_Å2": 101, "exchange_stiffness_pJ_per_m": 0.29, "mean_spins_with_what_they_induce_μB": {"Ni2": 2.0, "Ni1": 2.0, "Ru": 1.0}, "chief_couplings": [{"pair": "Ni2–Ni1", "distance_Å": 3.65, "neighbours": 2, "spins": "opposed", "J_meV": -2.7}, {"pair": "Ni1–Ru", "distance_Å": 3.67, "neighbours": 4, "spins": "opposed", "J_meV": -3.28}, {"pair": "Ni2–Ru", "distance_Å": 3.7, "neighbours": 4, "spins": "parallel", "J_meV": 0.73}, {"pair": "Ru–Ru", "distance_Å": 3.72, "neighbours": 2, "spins": "parallel", "J_meV": -0.83}, {"pair": "Ru–Ru", "distance_Å": 6.32, "neighbours": 2, "spins": "parallel", "J_meV": -0.24}, {"pair": "Ru–Ru", "distance_Å": 6.39, "neighbours": 2, "spins": "parallel", "J_meV": 0.24}, {"pair": "Ni2–Ni2", "distance_Å": 7.33, "neighbours": 4, "spins": "parallel", "J_meV": 0.35}, {"pair": "Ni1–Ni1", "distance_Å": 7.33, "neighbours": 4, "spins": "parallel", "J_meV": 0.47}]}, "ground_state": {"method": "r²SCAN+U", "program": "dft", "energy_above_hull_meV_per_atom": 108, "magnetic_order": "ferrimagnetic"}, "notes_on_the_results": {"notes": ["They are fitted to E = −Σ J e·e over pairs of unit vectors, so a positive J favours parallel spins. There are 16 couplings, out to 7.3 Å, which take in those of longer bonds. Of the couplings, 8 are too small to tell from none, and taken as none. The fit has no separate term for 2 bonds within that reach, the shortest at 7.33 Å, so their couplings are either missing or taken in by others. The fit misses the energies by 0.15 meV per spin, where those energies span 9.4 meV per spin. With only 7 of the couplings it misses by 0.28, so the others may be standing in for something else, and the results are rough.", "All of one atom's couplings add up to: Ni2 +9.73, Ni1 +20.4, Ru +6.36 meV. In such a sum each counts as positive where it favours this order. In the model, parallel spins lie 9.3 meV per spin above this order, with the structure held.", "In the model this order is stable against every small turn, so no spiral, canting or other order lies lower.", "The magnons are from linear spin-wave theory without anisotropy. Their stiffness is the geometric mean of three principal values that run from 55 to 210 meV Å².", "With the same couplings, quantum spins that all had one S would have mean-field and Curie–Weiss temperatures (S + 1)/S times as large as these classical ones. But the model's moments differ in size, and if the real spins do too, no such factor holds.", "The remaining notes are on the crystal's structure and ground state.", "The crystal's relaxation moved far from the starting structure.", "The crystal's relaxation began in space group Imma with 18 atoms in the primitive cell, and didn't keep that symmetry.", "The crystal has moments on Ru, which has no U, and in our tests on such compounds the gap in r²SCAN+U was typically a third of HSE06's.", "The ground state leaves out spin–orbit coupling, which is strong on Ru, and can change or remove the moments, and with them the order and any gap."]}, "run_times": {"this_property": ["r²SCAN+U single point, 25 runs (spin-polarised): from 17 s (18 atoms, 4×4×4 k-mesh) to 1.9 min (36 atoms, 32 k-points) on 16 vCPUs (Intel Xeon), summing to 23 min.", "UppASD, classical Heisenberg Monte Carlo temperature scan with the model's ground state and spin waves (4 spins and 20 couplings per cell, supercells of some thousands of spins): 25 s on 16 vCPUs (AMD EPYC).", "Together these used 6.2 vCPU-hours."]}}